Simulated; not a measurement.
{"formula": "C11H10O3N2S", "space_group": "Cm", "property": "orbital make-up of the electronic states", "method": {"name": "r²SCAN+rVV10, with Löwdin's projections of the states", "program": "our DFT code", "known_error": "In our tests on 61 crystals, our DFT code and VASP agreed within 0.05 eV on a centre and 1 point on a share nine times in ten, but another choice of orbitals often changes a share by 10 to 60% of itself, and typically moves a centre by 0.1 eV, or by 0.3 for an early metal's d and 0.7 for a metal's p."}, "notes": ["Our DFT code projects the states on free atoms' orbitals, made orthogonal by Löwdin's method, and our own script averages over energy, so counts and shares are approximate.", "A shell's centre is the mean energy of the middle 80% of its filled states, over all its element's atoms, and its marks are the means around their 10% and 90% points. Its count includes its share of the bonds, so a formally empty shell has one too.", "Energies are from the valence-band top, and states are counted down to −12 eV. A shell may have gaps between its marks, so its centre is a mean and needn't be a level. Weight in a distant band can pull a mark far out, and the centre too.", "The shares of the highest filled and the lowest empty state are means over any states that are degenerate with them. Those within 0.3 eV can differ, since a flatter band nearby can outweigh that state.", "The rest of the states lies in shells that aren't named, such as most elements' outer s, or in no orbital, as between the atoms.", "The remaining notes are on the crystal's structure and ground state.", "In a crystal of molecules, the gap in r²SCAN+rVV10 was typically 35 to 45% narrower than by G₀W₀ in our tests."], "caution": "Some of these results are doubtful; see the notes after them.", "values": {"filled_shells": {"C 2p": {"electrons_per_atom": 2.6, "centre_eV": -4.76, "lower_mark_eV": -9.2, "upper_mark_eV": -1.2}, "H 1s": {"electrons_per_atom": 0.7, "centre_eV": -5.21, "lower_mark_eV": -9.3, "upper_mark_eV": -2.2}, "O 2p": {"electrons_per_atom": 4.6, "centre_eV": -3.25, "lower_mark_eV": -7.0, "upper_mark_eV": -0.6}, "N 2p": {"electrons_per_atom": 3.5, "centre_eV": -4.57, "lower_mark_eV": -10.5, "upper_mark_eV": -0.8}, "S 3p": {"electrons_per_atom": 3.7, "centre_eV": -3.01, "lower_mark_eV": -7.2, "upper_mark_eV": -0.8}}, "shares_within_0.3_eV_of_the_valence_band_top_percent": {"C 2p": 67, "O 2p": 19, "S 3p": 7, "N 2p": 4, "H 1s": 1, "the rest": 2}, "shares_within_0.3_eV_of_the_conduction_band_bottom_percent": {"C 2p": 59, "O 2p": 15, "S 3p": 11, "N 2p": 8, "H 1s": 2, "the rest": 6}, "shares_of_the_highest_filled_state_percent": {"C 2p": 62, "O 2p": 22, "S 3p": 9, "N 2p": 4, "H 1s": 2, "the rest": 2}, "shares_of_the_lowest_empty_state_percent": {"C 2p": 56, "S 3p": 16, "N 2p": 13, "O 2p": 7, "H 1s": 1, "the rest": 8}}, "structure": {"cell": {"a": 10.587, "b": 9.125, "c": 5.33, "beta": 94.75}, "sites": [["C", "2a", 0, 0, 0], ["C", "2a", 0.0285, 0, 0.7549], ["C", "2a", 0.2065, 0, 0.0647], ["C", "4b", 0.027, 0.4154, 0.3605], ["C", "4b", 0.0525, 0.3817, 0.6437], ["C", "4b", 0.1921, 0.4148, 0.722], ["C", "4b", 0.3952, 0.1278, 0.2581], ["H", "2a", 0.9058, 0, 0.0624], ["H", "2a", 0.9662, 0, 0.5841], ["H", "4b", 0.0158, 0.2772, 0.7036], ["H", "4b", 0.0961, 0.3628, 0.2488], ["H", "4b", 0.2194, 0.3701, 0.9083], ["H", "4b", 0.2545, 0.3672, 0.5908], ["O", "2a", 0.4867, 0, 0.7565], ["O", "4b", 0.3509, 0.2497, 0.2372], ["N", "2a", 0.1016, 0, 0.1761], ["N", "2a", 0.3275, 0, 0.1936], ["S", "2a", 0.1892, 0, 0.7399]], "relaxed_in": "r²SCAN+rVV10", "starting_structure": "a measured one from the Crystallography Open Database"}, "ground_state": {"method": "r²SCAN+rVV10", "program": "our DFT code", "energy_above_hull_meV_per_atom": 242, "magnetic_order": "none"}, "notes_on_the_results": {"notes": ["What a shell has below the lowest energy that is counted, as in the 2s bands of N, O and F, is left out, so its count can be short. That limit may run through a band here, so the marks and centres of N 2p may depend on it.", "The remaining notes are on the crystal's structure and ground state.", "Its volume ends 6% smaller than in the measured structure from which it began. The calculation leaves out thermal and zero-point expansion."]}, "run_times": {"this_property": ["Our DFT code, r²SCAN+rVV10 single point with density of states (27 atoms, 80 k-points, 704-point k-mesh for the density of states): 55 s on 16 vCPUs (AMD EPYC)."]}}